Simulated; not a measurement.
{"formula": "KBa2PuO6", "space_group": "P2_1/c", "property": "relaxed structure and formation energy", "method": {"name": "r²SCAN+U (U = 1 eV on Pu)", "program": "dft", "known_error": "On 18 oxides and halides of Np and Pu in our tests, each left out of the fit of its elements' energies, it missed measured formation enthalpies by 0.04 eV per atom on average, but, partly against estimated enthalpies, it put some halides 0.05 to 0.27 too low."}, "notes": ["A learned potential took the relaxation's first steps, and DFT finished it. No distortion of lower symmetry was looked for, except any that an order of spins or orbitals brings, so the crystal may be unstable against one.", "The values with spin–orbit coupling rest on a further run, with no atom moved and the spins started along c. All the others leave it out.", "The hull is built from a list of measured and predicted phases of these elements, in the same method. Most of those were relaxed by a learned potential and then loosely by DFT, which in a few left the potential's cell as it was.", "The energies of the metals with a U, and of O₂, F₂ and Cl₂, each have a shift that is fitted to measured formation enthalpies.", "The density takes Pu's mass number as 244.", "A label such as O1 counts that element's sites, in the structure's order.", "The formation energy is relative to bcc K, bcc Ba, Pu's fitted energy and O₂'s fitted energy.", "Our list of phases has no other structure of this formula, so none was compared.", "The moments on plutonium are the spins alone, without the orbital moment, which opposes the spin and is usually as large or larger. The real moments on plutonium, and their order, may be quite different, or they may vanish.", "Plutonium has no stable isotope, so this crystal is radioactive.", "The formation energy isn't corrected for spin–orbit coupling.", "In our tests on NpO₂ and PuO₂, the gap in r²SCAN+U was 0.9 to 1.4 eV too narrow (against the measured gaps in McCleskey et al., J. Appl. Phys. 113, 013515, 2013).", "With spin–orbit coupling a gap in r²SCAN+U is usually too narrow, so it needn't be nearer the real one than the gap without.", "r²SCAN+U can choose the wrong magnetic order, or give one to a crystal that really has none."], "caution": "Some of these results are doubtful; see the notes after them.", "values": {"formation_energy_eV_per_atom": -2.751, "energy_above_hull_meV_per_atom": 0, "band_gap_eV": 2.4, "gap_is_direct": false, "least_direct_gap_eV": 2.49, "density_g_per_cm3": 6.14, "volume_Å3_per_atom": 17.67, "magnetic_order": "ferromagnetic", "kind_of_order_is_decided_in_this_method": false, "net_moment_μB_per_formula_unit": 1.0, "band_gap_with_spin_orbit_eV": 1.87, "dimensions_of_bonding": 3, "is_polar": false, "nearest_neighbours_Å": {"Pu–O": 1.99, "K–O": 2.61, "Ba–O": 2.65}, "neighbours": {"K": "6 O (2 at 2.61, 2 at 2.64 and 2 at 2.68 Å) [KO₆ octahedron, angles 84 to 96°]", "Ba": "8 O at 2.65 to 3.32 Å [1 more O at 3.73 Å]", "Pu": "6 O (2 at 1.99, 2 at 2.00 and 2 at 2.02 Å) [PuO₆ octahedron]", "O1": "1 Pu at 1.99 Å, 1 K at 2.61 Å and 3 Ba (1 at 2.70, 1 at 3.04 and 1 at 3.07 Å)", "O2": "1 Pu at 2.02 Å, 3 Ba (1 at 2.68, 1 at 2.87 and 1 at 3.32 Å) and 1 K at 2.68 Å", "O3": "1 Pu at 2.00 Å, 1 K at 2.64 Å and 2 Ba at 2.65 and 2.71 Å"}, "shortest_distances_of_other_pairs_Å": {"K–Ba": 3.64, "Ba–Pu": 3.68}, "lowest_mixture_of_other_formulas": [{"formula": "Ba2PuO5", "space_group": "C2/c", "share_of_atoms": 0.64, "formation_energy_eV_per_atom": -3.037, "structure_is_from": "Alexandria"}, {"formula": "K5PuO6", "space_group": "C2/m", "share_of_atoms": 0.24, "formation_energy_eV_per_atom": -2.103, "structure_is_from": "Alexandria"}, {"formula": "BaO2", "space_group": "I4/mmm", "share_of_atoms": 0.12, "formation_energy_eV_per_atom": -2.186, "structure_is_from": "the Materials Project"}], "energy_above_that_mixture_meV_per_atom": -41}, "structure": {"cell": {"a": 6.221, "b": 6.434, "c": 10.778, "beta": 125}, "sites": [["K", "2a", 0, 0, 0], ["Ba", "4e", 0.2336, 0.046, 0.7458], ["Pu", "2d", 0.5, 0, 0.5], ["O", "4e", 0.1996, 0.1719, 0.4598], ["O", "4e", 0.2656, 0.7476, 0.4318], ["O", "4e", 0.3888, 0.0514, 0.2876]], "relaxed_in": "r²SCAN+U (U = 1 eV on Pu)", "before_relaxation": {"source": "a calculated one from the Alexandria database", "space_group": "P2_1/c", "cell": {"a": 6.284, "b": 6.535, "c": 10.899, "beta": 124.79}, "sites": [["K", "2a", 0, 0, 0], ["Ba", "4e", 0.231, 0.0475, 0.7441], ["Pu", "2d", 0.5, 0, 0.5], ["O", "4e", 0.1989, 0.1697, 0.46], ["O", "4e", 0.2658, 0.7494, 0.4283], ["O", "4e", 0.3941, 0.0558, 0.2897]]}}, "notes_on_the_results": {"notes": ["The lowest orders that were compared lie within 1 meV per magnetic atom of each other, so in this method the crystal would order only below about 10 K, if at all, unless other pairs of spins couple more strongly.", "Through its 8 O, Ba shares a face with 1 Pu, edges with 4 Ba and 2 Pu, and corners with 6 Ba and 1 Pu. Through its 6 O, Pu shares faces with 2 Ba, edges with 4 Ba, and corners with 2 Ba. That count leaves out K.", "The relaxed crystal is itself among the listed phases, one from Alexandria.", "The magnetic order is undecided, since the lowest states are too close to rank with confidence.", "The gap depends on the order: in r²SCAN+U and on the same k-points, another state, with opposed spins and no net moment, has a gap that is 0.06 eV wider.", "Occupations of the f shells' natural orbitals, out of 1 for each spin, with U = 1 eV on Pu: Pu, majority 0.99, 0.52 × 2, 0.51, 0.23, 0.22, 0.21 and minority 0.37, 0.36, 0.35, 0.20 × 2, 0.19, 0.00. These 5f orbitals are found without spin–orbit coupling, which would mix them, so the real states are combinations of them.", "The electrons with a U may settle in several states, and this is the lowest that a search found in this cell.", "The band gap runs from the top of the valence bands at Γ in the minority spin to the bottom of the conduction bands at Γ in the other. The least direct gap within one spin lies at the zone-boundary point k = (0, 0.5, 0). Here k is in the reciprocal axes of the conventional cell."]}, "run_times": {"relaxation_and_ground_state": ["The learned potential PET-OMat, first guess at the structure, which DFT may not use (20 atoms): 9 s on 4 vCPUs (AMD EPYC).", "r²SCAN+U single point, 10 runs (20 atoms): from 18 s (18 k-points, spin-polarised, light settings) to 2.1 min (32 k-points, spin-polarised, light settings) on 4 vCPUs (Intel Xeon), summing to 9.8 min.", "r²SCAN+U single point, 11 runs (spin-polarised): from 21 s (40 atoms, 16 k-points, light settings) to 3.7 min (40 atoms, 60 k-points) on 16 vCPUs, summing to 12 min.", "r²SCAN+U search for the lowest filling of the orbitals, 2 runs (20 atoms, 8 k-points, spin-polarised, light settings): 38 s to 2.1 min each on 4 vCPUs (Intel Xeon).", "r²SCAN+U relaxation (20 atoms, 36 k-points, spin-polarised, 7 steps): 1.9 min on 16 vCPUs (Intel Xeon).", "r²SCAN+U single point with band energies, 3 runs (20 atoms, spin-polarised): from 24 s (24 k-points, bands at 14 k-points) to 2.0 min (120 k-points, bands at 70 k-points) on 16 vCPUs, summing to 3.2 min.", "r²SCAN+U+SOC single point with band energies, 2 runs (20 atoms, 24 k-points): 2.4 min (bands at 14 k-points) and 10 min (with a search for the band edges over many further k-points) on 16 vCPUs (Intel Xeon).", "Together these used 8.8 vCPU-hours."]}}